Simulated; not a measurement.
{"formula": "AgIn4SbSe8", "space_group": "R3m", "property": "electric field gradients and quadrupole couplings", "method": {"name": "r²SCAN+rVV10", "program": "dft", "known_error": "In our tests on 74 crystals, 83 quadrupole couplings of various elements lay typically 10% from the measured ones, and within 25% four times in five, though small ones can be far off."}, "notes": ["The gradients are for atoms at rest. Vzz is the tensor's principal value of largest size. A coupling is the size of eQVzz/h, for the isotope's tabulated quadrupole moment Q (Stone, IAEA, INDC(NDS)-0833, 2021). A site's number counts its element's sites in the structure's order.", "Spin–orbit coupling is left out, which can move the gradients at and beside In and Sb. In our tests it moved some heavy elements' by next to nothing, and Bi's in Bi₂Se₃ by over half.", "The remaining notes are on the crystal's structure and ground state.", "r²SCAN+rVV10 puts Cu's and Ag's filled d levels too high, so such a compound's gap is typically 0.6 to 1.1 eV too narrow, and can close."], "structure": {"cell": {"a": 8.111, "c": 19.74}, "sites": [["Ag", "3a", 0, 0, 0], ["In", "3a", 0, 0, 0.2484], ["In", "9b", 0.1738, 0.8262, 0.4584], ["Sb", "3a", 0, 0, 0.6333], ["Se", "3a", 0, 0, 0.3844], ["Se", "3a", 0, 0, 0.8687], ["Se", "9b", 0.1594, 0.8406, 0.7139], ["Se", "9b", 0.1739, 0.8261, 0.2025]], "relaxed_in": "r²SCAN+rVV10", "starting_structure": "a calculated one from the Alexandria database"}, "values": {"sites": {"Ag": {"Vzz_1e21_V_per_m2": -1.59, "asymmetry": 0.0}, "In1": {"Vzz_1e21_V_per_m2": 0.65, "asymmetry": 0.0, "isotope": "115In", "quadrupole_coupling_size_MHz": 12.1, "highest_NQR_line_MHz": 2.01}, "In2": {"Vzz_1e21_V_per_m2": -0.51, "asymmetry": 0.79, "isotope": "115In", "quadrupole_coupling_size_MHz": 9.6, "highest_NQR_line_MHz": 1.52}, "Sb": {"Vzz_1e21_V_per_m2": -4.51, "asymmetry": 0.0, "Vzz_axis": "along c", "isotope": "121Sb", "quadrupole_coupling_size_MHz": 59.2, "highest_NQR_line_MHz": 17.8}, "Se1": {"Vzz_1e21_V_per_m2": 16.9, "asymmetry": 0.0}, "Se2": {"Vzz_1e21_V_per_m2": -2.02, "asymmetry": 0.0}, "Se3": {"Vzz_1e21_V_per_m2": 6.13, "asymmetry": 0.37}, "Se4": {"Vzz_1e21_V_per_m2": 17.4, "asymmetry": 0.48}}}, "ground_state": {"method": "r²SCAN+rVV10", "program": "dft", "energy_above_hull_meV_per_atom": 25, "magnetic_order": "none"}, "notes_on_the_results": {"notes": ["By Löwdin's projections, Sb's p orbital along the axis of Vzz holds 0.82 electrons, and the two across it 0.79 each on average. These counts move charge from anions to cations, so they compare only between sites with like neighbours, and to about 0.03 electron. In our tests an imbalance of under 0.2 electron followed the gradient poorly.", "At Ag, In1, In2, Se1, Se2, Se3 and Se4, a coarser mesh of k-points may change the gradient by up to a quarter, or by 0.04 × 10²¹ V/m² where it is small."]}, "run_times": {"this_property": ["r²SCAN+rVV10 single point with electric field gradients, 2 runs (14 atoms): 25 s (6×6×6 k-mesh) and 28 s (8×8×8 k-mesh) on 16 vCPUs (AMD EPYC).", "r²SCAN+rVV10 single point (14 atoms, 6×6×6 k-mesh): 27 s on 16 vCPUs (AMD EPYC).", "Together these used 21 vCPU-minutes."]}}